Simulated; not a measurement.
{"formula": "PaU4O10", "space_group": "I4/m", "property": "plasma frequency and Fermi velocity", "method": {"name": "r²SCAN+U (U = 1 eV on uranium)", "program": "The DFT code and BoltzTraP2 26.3.1", "known_error": "In our tests on 28 metals, its plasma frequencies missed the measured ones by 13% in the median and were mostly too high, most of all in the magnets Fe and FeSn, at 1.7 and 2.6 times the measured."}, "notes": ["BoltzTraP2 interpolated the bands from 1155 irreducible k-points. The sums over the Fermi surface are at 300 K, without spin–orbit coupling. The plasma frequency is Drude's, unscreened. All electrons are taken to have one mean free path λ, which isn't calculated. Correlations that make electrons heavier are left out.", "In reality an actinide's 5f bands are much changed by spin–orbit coupling and by correlation, which are left out, so these figures are only a rough guide wherever those bands reach the Fermi level.", "These figures depend on the U, and this method can leave a real Mott insulator metallic.", "These are the figures of the magnetic order that is given, and can change much with that order.", "The remaining notes are on the crystal's structure and ground state.", "Few compounds of Pa have been made, so a missing competing phase is likelier than usual.", "The ground state's moments on uranium are the spins alone, without the orbital moments that spin–orbit coupling brings. The real moments on uranium, and their order, may be quite different, or they may vanish.", "r²SCAN+U can choose the wrong magnetic order, or give one to a crystal that really has none."], "caution": "Some of these results are doubtful; see the notes after them.", "structure": {"cell": {"a": 8.644, "c": 5.506}, "sites": [["Pa", "2a", 0, 0, 0], ["U", "8h", 0.201, 0.4011, 0], ["O", "4d", 0, 0.5, 0.25], ["O", "16i", 0.1031, 0.1912, 0.2444]], "relaxed_in": "r²SCAN+U (U = 1 eV on uranium)", "starting_structure": "a calculated one from the Alexandria database"}, "values": {"plasma_frequency_eV": 0.58, "rms_fermi_velocity_1e5_m_per_s": 0.84, "resistivity_times_mean_free_path_1e-16_ohm_m2": 137, "lowest_plasma_frequency_eV": 0.52, "highest_plasma_frequency_eV": 0.7, "resistivity_times_mean_free_path_along_best_axis_1e-16_ohm_m2": 87.1, "resistivity_times_mean_free_path_along_worst_axis_1e-16_ohm_m2": 192, "spin_polarisation_of_current_percent": 100}, "ground_state": {"method": "r²SCAN+U", "program": "dft", "energy_above_hull_meV_per_atom": 7, "magnetic_order": "ferromagnetic"}, "notes_on_the_results": {"notes": ["The plasma frequency is 0.52 eV in the ab plane and 0.70 along c, with a root mean square of 0.58.", "The resistivity times λ is 192 × 10⁻¹⁶ Ω m² in the ab plane and 87.1 along c, with a harmonic mean of 137.", "The mean plasma frequency is 0.58 eV for the majority spin and 0.00 eV for the minority spin, which add in squares. In these sums the two spins have 0.25 and 0.00 states per eV and atom. With one relaxation time, the current's spin polarisation is 100%, in favour of the majority spin.", "In this method it has few carriers, whose number rests on a slight overlap of the bands, so these figures are only rough.", "The remaining notes are on the crystal's structure and ground state.", "r²SCAN puts the filled 5f levels of protactinium too high and the empty ones too low, which can close a gap, and then makes its magnetic order unreliable. Such salts are usually insulators, so the real crystal may well have a gap."]}, "run_times": {"this_property": ["r²SCAN+U single point with band energies, 8 runs (15 atoms, 768 k-points, spin-polarised): from 2.5 min (bands at 168 k-points) to 3.3 min (bands at 320 k-points) on 16 vCPUs (Intel Xeon), summing to 24 min.", "BoltzTraP2, band interpolation and Boltzmann transport, 4 runs (15 atoms, 6 bands): from 3 s (168 irreducible k-points) to 9 s (1,155 irreducible k-points) on 4 vCPUs, summing to 19 s.", "Together these used 6.4 vCPU-hours."]}}